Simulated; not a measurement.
{"molecule": "HOCl", "what": "The cross section and rate for the ionisation of hypochlorous acid by electrons, with its polarisability, in the gas", "formula": "HClO", "about": "Each species is calculated as one molecule in vacuum, in its lowest form found. Molecules are chosen to fill series, and some have never been made.", "series": ["The ions of the compounds HOX, in the gas", "The ions of MHCl, in the gas", "The ions of OHX, in the gas", "The ions of OH₂₋ₙClₙ, in the gas"], "method": {"structure": "The lowest form found of the neutral, a singlet, from starts that the learned potential OrbMol-v2 proposed. It was relaxed in ωB97X-D3(BJ), in PySCF.", "cross_section": "The binary-encounter-Bethe (BEB) model of Kim and Rudd (Phys. Rev. A 50, 3954), a formula with no fitted constant, on the binding and kinetic energies of Hartree–Fock orbitals from PySCF 2.15.1. Those are in def2-TZVP. The level with the largest share (93%) of the orbital that ωB97X-D3(BJ)'s ion lacks is moved to ωB97M-V's vertical ionisation energy, as is any that lies above that, and the others keep Hartree–Fock's energies, which are often too deep. The rates depend strongly on those levels, so they're rougher than the peak. It's the total over all the ions that a collision gives, but leaves out excitation followed by autoionisation. Orbitals of like energies are listed together. Atoms beyond Ne have that basis uncontracted, and SBKJC core potentials, after Huo and Kim (Chem. Phys. Lett. 319, 576). Ionisation from those cores is left out.", "on_G₀W₀'s_levels": "The same sum, on ωB97X-D3(BJ)'s orbitals in that basis, with their binding energies from PySCF's G₀W₀ (density-fitted, by analytic continuation), and with no level moved. Each estimates a band of the photoelectron spectrum, without spin–orbit coupling, though beyond about 20 eV a real band often breaks up into satellites. Levels that DFT puts deeper than 40 eV only keep DFT's energies, and are marked so. A level's make-up is Löwdin's, in the free atoms' orbitals.", "dipole_and_polarisability": "ωB97M-V without its VV10 term, in PySCF, with all electrons in x2c-TZVPPall and diffuse functions. The polarisability is the electronic part alone, from the dipole in small static fields."}, "checks_against_measurements": ["On 13 measured peak cross sections of main-group molecules (etchants, CO2 and halides of Si, Ga, Ge and Sn), BEB on Hartree–Fock's levels is off by a mean of 1.54 Å² (20.6%), and it misses the limits that were set beforehand (20% in values, 50% in their differences, and 85% of those with the right sign). Its mean signed error is -9.8%, and its largest is 3.71 Å². Its differences between related molecules are 38% off, and 10 of the 11 that are clearly not zero have the right sign. On those 13, BEB on G₀W₀'s levels is off by 22.7%, and misses the limits too. On 7 more (alcohols, oxides of nitrogen and C2H2), which are too few to judge, the two are off by 12.5% and 20.6%, or 16.1% and 19.5% with a rough value for SiMe4.", "The rates, and the cross sections away from the peak, aren't checked.", "On 240 measured photoelectron bands up to 20 eV, of 50 small closed-shell molecules with no metal (matched in order), G₀W₀ is off by a mean of 0.24 eV (1.6%) and at most 1.0 eV, which passes the limit of 3% that was set beforehand. On 58 measured first bands of closed shells, many with heavy atoms, G₀W₀ is off by a mean of 0.15 eV (1.3%) and at most 0.5 eV, which passes the limit of 3% that was set beforehand. Radicals' aren't checked.", "On 16 measured polarisabilities (of hydrides, halides, three metallocenes and OsO4), ωB97M-V is off by a mean of 0.31 Å³ (3.6%), which passes the limit of 6% that was set beforehand, as do its trends. It had no case like this one, so this counts as unchecked."], "vertical_ionisation_energy_eV": {"ωB97M-V": 11.18, "PBE0-D3(BJ)": 11.11, "r²SCAN-D4": 10.98, "B2GP-PLYP-D3(BJ)": 11.12, "CCSD(T)": 11.22}, "Hartree–Fock_orbitals_[binding_eV,kinetic_eV,electrons]": [[12.0, 38.8, 2, "moved to the ionisation energy"], [12.6, 30.9, 2], [16.6, 48.2, 4], [19.7, 48.9, 2], [28.8, 27.8, 2], [38.5, 63.7, 2], [561.7, 794.6, 2]], "BEB_cross_section_Å²": {"12 eV": 0.0726, "15 eV": 0.53, "20 eV": 1.47, "30 eV": 3.03, "50 eV": 4.47, "70 eV": 4.88, "100 eV": 4.86, "200 eV": 3.99, "500 eV": 2.4, "1000 eV": 1.46}, "its_peak": {"eV": 82, "Å²": 4.92}, "BEB_rate_coefficient_for_Maxwellian_electrons_m³_per_s": {"kT = 2 eV": {"value": 7.2e-17, "with_the_methods'_highest_and_lowest_ionisation_energies": [7.1e-17, 7.8e-17]}, "kT = 3 eV": {"value": 7e-16, "with_the_methods'_highest_and_lowest_ionisation_energies": [6.9e-16, 7.4e-16]}, "kT = 5 eV": {"value": 5.2e-15, "with_the_methods'_highest_and_lowest_ionisation_energies": [5.2e-15, 5.4e-15]}, "kT = 10 eV": {"value": 3e-14, "with_the_methods'_highest_and_lowest_ionisation_energies": [3e-14, 3.1e-14]}}, "on_G₀W₀'s_levels": {"G₀W₀_levels_[binding_eV,kinetic_eV,electrons,make-up]": [[11.2, 45.0, 2, "61% Cl 3p, 39% O 2p"], [12.2, 33.0, 2, "85% Cl 3p"], [15.0, 44.0, 2, "60% O 2p, 39% Cl 3p"], [15.8, 49.1, 2, "57% O 2p, 32% Cl 3p"], [18.4, 47.1, 2, "56% O 2p, 22% Cl 3p"], [25.5, 30.4, 2, "72% Cl 3s"], [33.5, 62.1, 2, "63% O 2s"], [524.9, 793.9, 2, "100% O 1s", "DFT's"]], "BEB_cross_section_Å²": {"12 eV": 0.0603, "15 eV": 0.537, "20 eV": 1.63, "30 eV": 3.31, "50 eV": 4.84, "70 eV": 5.27, "100 eV": 5.24, "200 eV": 4.28, "500 eV": 2.56, "1000 eV": 1.56}, "its_peak": {"eV": 82, "Å²": 5.31}, "BEB_rate_coefficient_for_Maxwellian_electrons_m³_per_s": {"kT = 2 eV": 7.6e-17, "kT = 3 eV": 7.5e-16, "kT = 5 eV": 5.7e-15, "kT = 10 eV": 3.3e-14}, "agreement": "Its first level, at 11.24 eV, is 1% above ωB97M-V's vertical ionisation energy. Its peak is 8% above that on Hartree–Fock's levels, and its rate at kT = 3 eV is 8% above theirs."}, "in_ωB97M-V": {"dipole_moment_D": 1.54, "mean_polarisability_Å³": 3.37}, "atoms_in_ωB97X-D3(BJ)_Å": "O 0.000 0.000 0.000; H -0.266 -0.138 0.918; Cl 1.416 -0.889 -0.143", "run_times": ["ωB97X-D3(BJ) relaxations of a neutral species, with its vibrations, and its single points in four functionals and with spin–orbit coupling, and its ions at that structure, its Hartree–Fock orbitals and its dipole in small fields, in PySCF (3 atoms): 138 s on 4 vCPUs (AMD EPYC).", "ωB97X-D3(BJ) single points of a neutral and its cation, with the neutral's Hartree–Fock orbitals and G0W0 levels, in PySCF (3 atoms): 14 s on 4 vCPUs (AMD EPYC)."]}